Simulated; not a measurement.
{"formula": "BaNbRuAs2", "space_group": "I-4m2", "property": "plasma frequency and Fermi velocity", "method": {"name": "r²SCAN", "program": "The DFT code and BoltzTraP2 26.3.1", "known_error": "In our tests on 28 metals, its plasma frequencies missed the measured ones by 13% in the median and were mostly too high, most of all in the magnets Fe and FeSn, at 1.7 and 2.6 times the measured."}, "notes": ["BoltzTraP2 interpolated the bands from 525 irreducible k-points. The sums over the Fermi surface are at 300 K, without spin–orbit coupling. The plasma frequency is Drude's, unscreened. All electrons are taken to have one mean free path λ, which isn't calculated. Correlations that make electrons heavier are left out."], "structure": {"cell": {"a": 4.007, "c": 14.042}, "sites": [["Ba", "2a", 0, 0, 0], ["Nb", "2c", 0, 0.5, 0.25], ["Ru", "2d", 0, 0.5, 0.75], ["As", "4e", 0, 0, 0.364]], "relaxed_in": "r²SCAN", "starting_structure": "a calculated one from the Alexandria database"}, "values": {"plasma_frequency_eV": 2.64, "rms_fermi_velocity_1e5_m_per_s": 3.43, "resistivity_times_mean_free_path_1e-16_ohm_m2": 25.9, "lowest_plasma_frequency_eV": 1.03, "highest_plasma_frequency_eV": 3.15, "resistivity_times_mean_free_path_along_best_axis_1e-16_ohm_m2": 18.8, "resistivity_times_mean_free_path_along_worst_axis_1e-16_ohm_m2": 111}, "ground_state": {"method": "r²SCAN", "program": "dft", "energy_above_hull_meV_per_atom": 66, "magnetic_order": "none"}, "notes_on_the_results": {"notes": ["The plasma frequency is 3.15 eV in the ab plane and 1.03 along c, with a root mean square of 2.64. On their own k-mesh, these sums have 0.51 states per eV and atom at the Fermi level.", "The resistivity times λ is 18.8 × 10⁻¹⁶ Ω m² in the ab plane and 111 along c, with a harmonic mean of 25.9."]}, "run_times": {"this_property": ["r²SCAN single point with band energies, 4 runs (5 atoms, 400 k-points): from 23 s (bands at 180 k-points) to 32 s (bands at 320 k-points) on 4 vCPUs, summing to 1.8 min.", "r²SCAN single point with band energies (5 atoms, 400 k-points, bands at 525 k-points): 11 s on 16 vCPUs (AMD EPYC).", "BoltzTraP2, band interpolation and Boltzmann transport, 3 runs (5 atoms, 4 bands): from 3 s (87 irreducible k-points) to 4 s (525 irreducible k-points) on 4 vCPUs, summing to 11 s.", "Together these used 11 vCPU-minutes."]}}